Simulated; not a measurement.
{"formula": "Cs3BiO3", "space_group": "P2_13", "property": "large polarons", "method": {"name": "r²SCAN+rVV10, by Fröhlich's model and Feynman's solution of it, from the band masses, the Born charges and the vibrations at Γ, with the response to a field in r²SCAN", "program": "dft", "known_error": "In our tests on six simple semiconductors and halides, the electrons' coupling lay within 20% of the value that follows from measurements in five (listed by Devreese, arXiv:cond-mat/0004497) and was half of it in CuCl (whose measured phonon we took from memory), and holes, edges of d or f bands and compounds of Pb, Bi or Po weren't tested."}, "notes": ["Spin–orbit coupling is left out. Where an edge is made of the levels of Bi, other than s levels, it can change that carrier's mass severalfold, and the other values change with the mass.", "Masses are in electron masses, at the polar phonons' energy from each band edge, and α is the Fröhlich coupling. The model leaves out short-range forces, which can trap a carrier whatever its α.", "Here k is in the reciprocal vectors of the cell that is given.", "The remaining notes are on the crystal's structure and ground state.", "Without spin–orbit coupling, a wide gap in r²SCAN+rVV10 of an oxide of Bi is typically within about 10% of the measured edge of absorption."], "caution": "The crystal's structure or ground state is in some doubt; see the notes after the results.", "values": {"electron_frohlich_coupling": null, "electron_polaron_binding_meV": null, "electron_polaron_mass_m_e": null, "hole_frohlich_coupling": 9.42, "hole_polaron_binding_meV": null, "hole_polaron_mass_m_e": null, "mean_longitudinal_polar_phonon_meV": 28}, "structure": {"cell": {"a": 9.126}, "sites": [["Cs", "4a", 0.0289, 0.0289, 0.0289], ["Cs", "4a", 0.532, 0.532, 0.532], ["Cs", "4a", 0.7716, 0.7716, 0.7716], ["Bi", "4a", 0.2607, 0.2607, 0.2607], ["O", "12b", 0.0385, 0.255, 0.2979]], "relaxed_in": "r²SCAN+rVV10", "starting_structure": "a calculated one from the Materials Project"}, "ground_state": {"method": "r²SCAN+rVV10", "program": "dft", "energy_above_hull_meV_per_atom": 0, "magnetic_order": "none"}, "notes_on_the_results": {"notes": ["ε∞ is 3.38 and ε₀ is 8.30, and 1/ε∞ − 1/ε₀, as a mean over directions, is 0.175. The longitudinal polar modes that screen most lie between 12 and 69 meV. One mean stands for them only roughly.", "Electrons, at M: the conductivity mass is 1.3, and α uses ⟨√m⟩² = 1.3, over 2 bands. Summed over the polar modes, α is 4.55, and with a mean phonon of 28 meV the length √(ħ/2mω) is 10.3 Å. The polaron is bound by 139 meV, and its mass is 4.6. The bands' mixing, which is left out, would make the polaron heavier. By direction and band, the masses run from about 0.62 to 3.4 or more, so one mass stands for them only roughly. None of these numbers for the electrons counts as a value, since in r²SCAN+rVV10 another valley at a point near k = (0.47, 0, 0), or a flat stretch of the band, lies within 0.05 eV of their edge, and the model leaves that out.", "Holes, at R: the conductivity mass is 8.0, and α uses ⟨√m⟩² = 5.4, over 4 bands. Summed over the polar modes, α is 9.42, and with a mean phonon of 28 meV the length √(ħ/2mω) is 5.0 Å. The polaron is bound by 350 meV, and its mass is 650. The bands' mixing, which is left out, would make the polaron heavier. By direction and band, the masses run from about 1.9 to 20 or more, so one mass stands for them only roughly. The polaron's binding and mass count as no value, since so strongly coupled a carrier may well trap itself and hop, which a large polaron's model doesn't describe. At M the valence bands are within 0.03 eV of this edge, which a parabola with that conductivity mass wouldn't be, so the holes' values are rough.", "Each band within 0.12 eV of an edge is calculated out to 0.4 Å⁻¹ from it, and interpolated smoothly between the calculated directions. The conductivity mass is from the carriers' mean squared speed in those bands, by Boltzmann's weights. Their kT is set to two fifths of the phonons' energy, so that a parabolic band's current would be carried at that energy.", "For the coupling and the range of masses, a band is taken as a parabola in each direction, which understates α and the polaron's mass where it flattens further out. Where it doesn't reach the phonons' energy, the parabola is fitted where it comes nearest to that, and is rough. In the coupling, a split-off band counts by its Boltzmann factor at 300 K, or is left out if it's over 0.04 eV away and flat in some direction. A polaron's mass is the conductivity mass times the factor that Feynman's whole solution gives for the ellipsoid that best fits its band.", "The remaining notes are on the crystal's structure and ground state.", "Learned potentials relaxed some other structures of this formula and put them higher, and DFT didn't calculate them, so one may still be lower."]}, "run_times": {"this_property": ["r²SCAN+rVV10 finite-difference Γ-point phonons with their ground state (28 atoms, 3×3×3 k-mesh): 2.9 min on 16 vCPUs (AMD EPYC).", "r²SCAN DFPT permittivity and Born charges with their ground state (28 atoms, 3×3×3 k-mesh, further k-points of its own for the field's response): 28 s on 16 vCPUs (AMD EPYC).", "r²SCAN+rVV10 single point with band energies, 5 runs (28 atoms, 3×3×3 k-mesh): from 18 s (bands at 19 k-points) to 47 s (bands at 56 k-points) on 16 vCPUs (AMD EPYC), summing to 2.5 min.", "Together these used 93 vCPU-minutes."]}}